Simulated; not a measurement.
{"formula": "Sr8MgAg2", "space_group": "C2/m", "property": "Bader charges", "method": {"name": "r²SCAN, with Bader's analysis of the density", "program": "our DFT code", "known_error": "In our tests on over 100 crystals, our DFT code's and VASP's mean charges of an element differed by 0.01 e in the median, and by about 0.3 e at most, in perchlorates, where our DFT code's match a calculation with all the electrons."}, "notes": ["Sites are numbered by element in the order of the structure's list, and are given only where an element's atoms differ by 0.05 e or more.", "A Bader charge is not an oxidation state: in a salt it's usually smaller, and in an alloy it also counts how the atoms share the space.", "Our own script averages the atoms' charges, and gives any maximum of the density on a bond between two like atoms of a non-metal or metalloid to those atoms.", "Electrons between the atoms, as in an electride, count as an atom's unless the density has a maximum there."], "structure": {"cell": {"a": 10.184, "b": 14.95, "c": 6.428, "beta": 104.35}, "sites": [["Sr", "4g", 0, 0.2434, 0], ["Sr", "4i", 0.3769, 0, 0.195], ["Sr", "8j", 0.1958, 0.1299, 0.5876], ["Mg", "2a", 0, 0, 0], ["Ag", "4h", 0, 0.3149, 0.5]], "relaxed_in": "r²SCAN", "starting_structure": "a calculated one from the Alexandria database"}, "values": {"mean_charges_e": {"Sr": 0.91, "Mg": -2.39, "Ag": -2.44}, "charges_of_unlike_sites_e": {"Sr1": 0.97, "Sr2": 0.99, "Sr3": 0.84}, "mean_basin_volumes_Å3": {"Sr": 33.2, "Mg": 82.9, "Ag": 62.7}}, "ground_state": {"method": "r²SCAN", "program": "our DFT code", "energy_above_hull_meV_per_atom": 66, "magnetic_order": "none"}, "run_times": {"this_property": ["Our DFT code, r²SCAN single point with Bader charges (11 atoms, 200 k-points): 17 s on 16 vCPUs (AMD EPYC)."]}}